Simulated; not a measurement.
{"property": "core-level binding energies and their shifts (XPS)", "surface": "bare Mo(110)", "species": "NMe3 (trimethylamine), adsorbed whole. Its N is bonded to 1 Mo of the surface.", "structure_from": "r²SCAN+rVV10 in our DFT code relaxed it, after a search with a learned potential. It's the lowest structure found in which the adsorbate stays whole, and its reactions, which may lead lower, weren't searched for. In that functional it lies at -1.35 eV from the clean slab and the free adsorbate.", "series": ["Core levels after adsorption of ammonia and the methylamines on bare Mo(110), changing the number of methyl groups", "Core levels after adsorption of NMe3 on the close-packed faces of bare metals, changing the metal", "Core levels after adsorption of NMe3 on the metals, nitrides and oxides that meet in selective deposition, changing the surface"], "slab": "The slab was cut from the bulk crystal, with 4 atomic layers. The lowest 2 are held at the bulk's places. Here its cell has 64 Mo, 3 C, N and 9 H in all, on 1.12 nm², which makes 0.89 of the added species per nm².", "definition": "A binding energy is the energy that takes one electron out of that atom's core shell, with the other electrons relaxed and the nuclei held, as in the main line of an X-ray photoelectron spectrum (XPS). It counts from the Fermi level. For a shift from a gas, the clean face's work function is added. A shift is this line less the other, so that a positive one is a higher binding energy. Its initial-state part is the change in the depth of the shell's Kohn–Sham level without a hole, and its final-state part is the rest, which is negative where the hole is better screened. Satellites, multiplets and vibrations are left out.", "method": "Plane-wave PAW DFT in VASP 6.6.1, in r²SCAN, RPBE and PBEsol, all on that one structure, with a cutoff of 450 eV, real-space projectors, Gaussian smearing of 0.15 eV, a Γ-centred 3×3 mesh, and the Coulomb kernel cut off across the vacuum. The PAW files are Mo_sv, C, N_GW and H. Each energy is the difference of two self-consistent total energies, with and without the hole (ΔSCF). The hole is spherical and has no spin, and the rest of the core is frozen. The runs have no spin. The electron goes to the Fermi level. Our own classical correction, for a charge and its mirror image with the calculated dipole, takes out the repulsion of the hole's periodic images. Charges are Bader's, from critic2, and count the hole's own. They're only a rough guide to a shift, since a hole makes its atom's basin swell, and the border between two atoms of one element moves easily. So a species' gain of Bader electrons overstates what the hole draws from the slab, most of all where its atom is bonded to the surface. A bond here is a distance within about 0.4 Å of the sum of two covalent radii.", "scale": "The calculation gives only differences, so each functional is made to match one measured line of each element, which no shift depends on: N 1s at 405.52 eV in NH3 gas (as given by Jana and Herbert, 2023); C 1s at 290.84 eV in CH4 gas (as given by Wang and Chong, 2025); Mo 3d5/2 at 227.9 eV from the Fermi level in molybdenum (as given by the X-Ray Data Booklet).", "known_errors": "Our lab check was on faces of metals, clean and with atoms or small molecules. r²SCAN missed 19 measured shifts of the substrate's own top atoms by 0.07 eV on average, or 20% of their mean size (RPBE by 0.06 eV and PBEsol by 0.06 eV), and by 0.1 at most, and had the right sign in 15 of the 15 of 0.2 eV or more. It missed 34 binding energies by 0.20 eV on average, or 0.05% (RPBE by 0.26 eV and PBEsol by 0.27 eV), and by 0.7 at most. In a change of those from one species or surface to another it missed by 0.29 eV, or 23% of the changes' mean size. That met our own marks. It had no case like this one, with such a species on this sort of substrate, so these values' errors may be larger. On the molecules by which we chose the PAW files, r²SCAN's shifts differed on average from those of all-electron PySCF, whose whole core relaxes, by 0.04 eV for N (1%; 8 molecules; 0.02 eV in the final-state part alone), 0.05 eV for C (1%; 10 molecules; 0.03 eV in the final-state part alone) and 0.17 eV for Mo (3%; 4 molecules; 0.04 eV in the final-state part alone). In tests on Al, Cu or Ru, a line moved by 0.02 eV on average and 0.07 at most with the holes twice as far apart, at the same coverage (6 holes, in PBEsol); by 0.01 eV on average and 0.02 at most with a finer k-mesh (6 holes, in PBEsol); by 0.04 eV on average and 0.14 at most with a cutoff of 600 eV and exact projectors (6 holes, in r²SCAN). At the top of a tall species the holes' distance moved one by 0.11 eV. No thicker slab of a metal was tested. No shift of a surface species from a free molecule was checked against measurements, and such a one also has the error of the face's vacuum level. The lines are for this coverage, and include the field of the species in the other cells. In three PBEsol tests outside metals, a quarter of the coverage moved a line by 0.14 to 0.37 eV, or 14 to 27% of the species' change to the vacuum level. A line also depends on its structure: bonds 0.02 Å shorter moved one molecule's Hf 4f by 0.22 eV.", "substrate": {"about": "Its own lines are of a hole in a supercell of 64 atoms of the bulk crystal, at the slab's calculated lattice. The scales' crystals have lattices of their own, so even a pure metal's line can differ a little from the one that sets its scale.", "binding_energy_eV": {"Mo 3d5/2": {"r²SCAN": 227.9, "RPBE": 227.9, "PBEsol": 227.9}}, "clean_face's_work_function_eV": {"r²SCAN": 4.63, "RPBE": 4.45, "PBEsol": 4.74}, "work_function_with_the_species_in_r²SCAN_eV": 3.62}, "lines": [{"line": "N 1s", "atom": "N1", "which_is": "N in NMe3, bonded to 3 C, and to Mo of the surface", "atoms_like_it_with_itself": 1, "bond_lengths_ang": {"C": [1.48, 1.48, 1.48], "surface Mo": [2.4]}, "height_over_the_clean_face's_outermost_heavy_atom_ang": 2.5, "binding_energy_eV": {"r²SCAN": 400.38, "RPBE": 400.39, "PBEsol": 400.46}, "shifts": [{"from": "free NMe3's N bonded to 3 C", "eV": {"r²SCAN": 0.26, "RPBE": 0.09, "PBEsol": 0.28}, "initial-state_part_in_r²SCAN_eV": 2.9, "final-state_part_in_r²SCAN_eV": -2.64}], "in_r²SCAN": {"bader_charge_without_and_with_the_hole_e": [-1.13, -1.15], "species'_gain_of_bader_electrons_with_the_hole": 0.36, "correction_for_the_hole's_images_already_included_eV": -0.04}}, {"line": "C 1s", "atom": "C2", "which_is": "C in NMe3, bonded to 3 H and N", "atoms_like_it_with_itself": 3, "bond_lengths_ang": {"H": [1.09, 1.1, 1.1], "N": [1.48]}, "height_over_the_clean_face's_outermost_heavy_atom_ang": 3.0, "binding_energy_eV": {"r²SCAN": 285.82, "RPBE": 285.77, "PBEsol": 285.69}, "shifts": [{"from": "free NMe3's C bonded to 3 H and N", "eV": {"r²SCAN": -0.82, "RPBE": -1.01, "PBEsol": -0.85}, "initial-state_part_in_r²SCAN_eV": 1.77, "final-state_part_in_r²SCAN_eV": -2.59}], "in_r²SCAN": {"bader_charge_without_and_with_the_hole_e": [0.28, -0.81], "species'_gain_of_bader_electrons_with_the_hole": 0.4, "range_of_the_like_atoms'_initial-state_shifts_from_this_one_eV": [-0.09, 0.0], "correction_for_the_hole's_images_already_included_eV": -0.04}}, {"line": "Mo 3d5/2", "atom": "Mo3", "which_is": "surface Mo bonded to 10 Mo, and to N of the species", "atoms_like_it_with_itself": 1, "bond_lengths_ang": {"Mo": "2.72 to 3.17", "species N": [2.4]}, "height_over_the_clean_face's_outermost_heavy_atom_ang": 0.1, "binding_energy_eV": {"r²SCAN": 227.82, "RPBE": 227.79, "PBEsol": 227.81}, "shifts": [{"from": "the substrate's own line", "eV": {"r²SCAN": -0.07, "RPBE": -0.1, "PBEsol": -0.09}, "initial-state_part_in_r²SCAN_eV": 0.08, "final-state_part_in_r²SCAN_eV": -0.15}], "in_r²SCAN": {"bader_charge_without_and_with_the_hole_e": [0.18, -0.26], "correction_for_the_hole's_images_already_included_eV": 0.0}}], "agreement_of_the_functionals": {"shifts_whose_sign_they_agree_on": 1, "shifts_whose_sign_they_disagree_on": 0, "other_shifts_within_0.1_eV_of_zero_in_one_or_more": 2, "their_mean_span": "0.14 eV, or 36% of the shifts' mean size"}, "clean_face's_top_atoms'_binding_energies_in_r²SCAN_eV": ["Mo bonded to 10 Mo, 0.0 Å deep: 227.71", "Mo bonded to 14 Mo, 2.1 Å deep: 228.03"], "structure": {"about": "In Å, with z along the outward normal. The atoms with lines are numbered, and the rest of the species and the slab's nearest atoms follow.", "cell_ang": [[10.891, 0.0, 0.0], [-3.63, 10.268, 0.0], [0.0, 0.0, 21.0]], "atoms": ["N1 0.00 0.00 0.00", "C2 1.28 0.55 0.48", "Mo3 -0.19 0.13 -2.39", "C -0.08 -1.39 0.48", "C -1.09 0.76 0.65", "H -1.04 -1.83 0.20", "H 0.73 -1.99 0.03", "H 0.04 -1.43 1.57", "H -1.04 1.81 0.34", "H -0.99 0.70 1.74", "H -2.05 0.35 0.35", "H 2.12 0.00 0.03", "H 1.35 0.46 1.57", "H 1.36 1.61 0.20", "Mo 2.56 0.13 -2.54", "Mo 0.73 -2.46 -2.54", "Mo -1.09 2.70 -2.54", "Mo -2.91 0.12 -2.54", "Mo -1.09 -1.16 -4.66", "Mo 0.72 1.41 -4.66", "Mo 1.64 2.71 -2.54", "Mo -2.02 -2.45 -2.54", "Mo -1.98 1.40 -4.65", "Mo 1.61 -1.15 -4.65"]}, "run_times": ["the ground state of a slab in VASP, in PBEsol and then RPBE and then r²SCAN (77 atoms): 2,643 s on 16 vCPUs (Intel Xeon).", "a core hole of a slab in VASP, in PBEsol and then RPBE and then r²SCAN, 3 runs (77 atoms): 2,759 to 3,378 s each on 16 vCPUs (AMD EPYC)."]}